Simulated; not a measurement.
{"material": "amorphous Si₀.₈Ta₀.₂O₁.₈N₀.₂ on GaN", "family": "amorphous insulators on GaN and silicon carbide", "design": {"channel": "GaN", "host": "Si", "guest": "Ta", "share": 0.2, "nitrogen": 0.1}, "what": "one periodic stack of amorphous Si₀.₈Ta₀.₂O₁.₈N₀.₂ and GaN(0001), with two interfaces", "formula": "Ga120Ta8H18N130O78Si32", "method": "Quenched from the melt with the learned potential PET-MAD, and partly relaxed in r²SCAN with the channel's inner planes held. The barriers use this stack's line-up, HSE06 edges for the channel, and dielectric-dependent PBE0 edges for the vibrating glass. The channel is two mirrored halves, whose backs are capped with hydrogen and face each other across a gap.", "check_against_measurements": {"summary": "Barriers for holes were compared with 18 photoemission values from three groups, mostly of simple oxides on GaN. A change of insulator within one group's values was 0.63 eV off, against 1.03 eV for predicting no change, but among the metal oxides alone it was hardly better than predicting no change. Barriers for electrons failed the same check (1.6 eV off, no better than no change), and oxynitrides, the interface's own dipole and the other properties are unchecked.", "properties": {"barrier for holes": {"bar": "missed, with an error in a change of 0.63 eV, where 0.5 was allowed and predicting no change gives 1.03", "least_change_taken_as_resolved": "0.65 eV"}}, "failed": {"barrier for electrons": "an error in a change of 1.63 eV, against a bar of 0.50 and 1.60 for predicting no change"}}, "known_limit": "Against 12 measured cases on GaN and SiC, ten of this method's conduction edges were within about 0.8 eV, as often high as low. MgO's was about 3 eV too low, and that of an oxide of Al and Ti 1.5 eV too high. So a change in the barrier for electrons between insulators was no better than predicting none.", "caveats": ["By our own rule, a cell is partly crystallised if its cations' strongest Bragg peak is over half a perfect crystal's. Glassy ones have 0.15 to 0.4 of it, and some lie between.", "The hybrid's gaps of these glasses can miss those of real films by about 2 eV either way. Silica's is 9.9 eV against a measured 8.9 (Afanas'ev and Stesmans, 2000), and MgO's barriers on GaN are 2.3 eV for holes and 0.1 for electrons, against a measured 1.2 and 2.8 (Supardan and colleagues, 2019)."], "against_photoemission": "This very pair wasn't compared. In the check's SiO₂ on GaN, the barrier for holes is within 0.1 eV of the median of 2 series of measurements (whose values span 1.2 eV). Nitrogen moves the valence edge, and this design may miss by another amount.", "quench_ps": 13.8, "partly_crystallised": false, "strongest_bragg_peak_of_the_cations": 0.191, "barriers_ev": {"electrons": 3.57, "holes": 0.689}, "r2scan_gap_at_one_k_point_ev": 1.104, "largest_force_left_ev_angstrom": 0.109, "structure_from_learned_potential": {"lattice_angstrom": [[9.567, 5.524, 0.0], [-9.567, 5.524, 0.0], [0.0, 0.0, 47.938]], "sites_fractional": [["Ga", 0.9869, 0.5035, 0.5876], ["Ga", 0.1602, 0.8364, 0.587], ["Ga", 0.9985, 0.0023, 0.5828], ["Ga", 0.1681, 0.335, 0.588], ["Ga", 0.3334, 0.6685, 0.5799], ["Ga", 0.3301, 0.1684, 0.5783], ["Ga", 0.5274, 0.5144, 0.5868], ["Ga", 0.6718, 0.8411, 0.5833], ["Ga", 0.4985, 0.003, 0.5867], ["Ga", 0.6657, 0.3285, 0.5857], ["Ga", 0.8225, 0.6624, 0.5834], ["Ga", 0.8345, 0.1719, 0.5866], ["N", 0.164, 0.6683, 0.5739], ["N", 0.3301, 0.0003, 0.572], ["N", 0.1674, 0.1731, 0.57], ["N", 0.3432, 0.5033, 0.5752], ["N", 0.4993, 0.8372, 0.5722], ["N", 0.5003, 0.3362, 0.5729], ["N", 0.6662, 0.6767, 0.5682], ["N", 0.8357, 0.0095, 0.5709], ["N", 0.664, 0.1641, 0.572], ["N", 0.8248, 0.4968, 0.5698], ["N", 0.9931, 0.8302, 0.5718], ["N", 0.0041, 0.343, 0.574], ["Ga", 0.1639, 0.6662, 0.5315], ["Ga", 0.3331, 0.9983, 0.5308], ["Ga", 0.1655, 0.1678, 0.5298], ["Ga", 0.3348, 0.4985, 0.5318], ["Ga", 0.5016, 0.8352, 0.5307], ["Ga", 0.5025, 0.3357, 0.5308], ["Ga", 0.6667, 0.6676, 0.5294], ["Ga", 0.8336, 0.0019, 0.5307], ["Ga", 0.6669, 0.1666, 0.5315], ["Ga", 0.8326, 0.4994, 0.5305], ["Ga", 0.9985, 0.8323, 0.5312], ["Ga", 0.0003, 0.3347, 0.5325], ["N", 0.0, 0.5, 0.5178], ["N", 0.1667, 0.8333, 0.5178], ["N", 0.0, 0.0, 0.5178], ["N", 0.1667, 0.3333, 0.5178], ["N", 0.3333, 0.6667, 0.5178], ["N", 0.3333, 0.1667, 0.5178], ["N", 0.5, 0.5, 0.5178], ["N", 0.6667, 0.8333, 0.5178], ["N", 0.5, 0.0, 0.5178], ["N", 0.6667, 0.3333, 0.5178], ["N", 0.8333, 0.6667, 0.5178], ["N", 0.8333, 0.1667, 0.5178], ["Ga", 0.0, 0.5, 0.4769], ["Ga", 0.1667, 0.8333, 0.4769], ["Ga", 0.0, 0.0, 0.4769], ["Ga", 0.1667, 0.3333, 0.4769], ["Ga", 0.3333, 0.6667, 0.4769], ["Ga", 0.3333, 0.1667, 0.4769], ["Ga", 0.5, 0.5, 0.4769], ["Ga", 0.6667, 0.8333, 0.4769], ["Ga", 0.5, 0.0, 0.4769], ["Ga", 0.6667, 0.3333, 0.4769], ["Ga", 0.8333, 0.6667, 0.4769], ["Ga", 0.8333, 0.1667, 0.4769], ["N", 0.1667, 0.6667, 0.4636], ["N", 0.3333, 1.0, 0.4636], ["N", 0.1667, 0.1667, 0.4636], ["N", 0.3333, 0.5, 0.4636], ["N", 0.5, 0.8333, 0.4636], ["N", 0.5, 0.3333, 0.4636], ["N", 0.6667, 0.6667, 0.4636], ["N", 0.8333, 1.0, 0.4636], ["N", 0.6667, 0.1667, 0.4636], ["N", 0.8333, 0.5, 0.4636], ["N", 0.0, 0.8333, 0.4636], ["N", 1.0, 0.3333, 0.4636], ["Ga", 0.1667, 0.6667, 0.4228], ["Ga", 0.3333, 1.0, 0.4228], ["Ga", 0.1667, 0.1667, 0.4228], ["Ga", 0.3333, 0.5, 0.4228], ["Ga", 0.5, 0.8333, 0.4228], ["Ga", 0.5, 0.3333, 0.4228], ["Ga", 0.6667, 0.6667, 0.4228], ["Ga", 0.8333, 1.0, 0.4228], ["Ga", 0.6667, 0.1667, 0.4228], ["Ga", 0.8333, 0.5, 0.4228], ["Ga", 0.0, 0.8333, 0.4228], ["Ga", 1.0, 0.3333, 0.4228], ["N", 0.0, 0.5, 0.4094], ["N", 0.1667, 0.8333, 0.4094], ["N", 0.0, 0.0, 0.4094], ["N", 0.1667, 0.3333, 0.4094], ["N", 0.3333, 0.6667, 0.4094], ["N", 0.3333, 0.1667, 0.4094], ["N", 0.5, 0.5, 0.4094], ["N", 0.6667, 0.8333, 0.4094], ["N", 0.5, 0.0, 0.4094], ["N", 0.6667, 0.3333, 0.4094], ["N", 0.8333, 0.6667, 0.4094], ["N", 0.8333, 0.1667, 0.4094], ["Ga", 0.0, 0.5, 0.3686], ["Ga", 0.1667, 0.8333, 0.3686], ["Ga", 0.0, 0.0, 0.3686], ["Ga", 0.1667, 0.3333, 0.3686], ["Ga", 0.3333, 0.6667, 0.3686], ["Ga", 0.3333, 0.1667, 0.3686], ["Ga", 0.5, 0.5, 0.3686], ["Ga", 0.6667, 0.8333, 0.3686], ["Ga", 0.5, 0.0, 0.3686], ["Ga", 0.6667, 0.3333, 0.3686], ["Ga", 0.8333, 0.6667, 0.3686], ["Ga", 0.8333, 0.1667, 0.3686], ["N", 0.1667, 0.6667, 0.3552], ["N", 0.3333, 1.0, 0.3552], ["N", 0.1667, 0.1667, 0.3552], ["N", 0.3333, 0.5, 0.3552], ["N", 0.5, 0.8333, 0.3552], ["N", 0.5, 0.3333, 0.3552], ["N", 0.6667, 0.6667, 0.3552], ["N", 0.8333, 1.0, 0.3552], ["N", 0.6667, 0.1667, 0.3552], ["N", 0.8333, 0.5, 0.3552], ["N", 0.0, 0.8333, 0.3552], ["N", 1.0, 0.3333, 0.3552], ["H", 0.3333, 1.0, 0.334], ["H", 0.1667, 0.1667, 0.334], ["H", 0.3333, 0.5, 0.334], ["H", 0.5, 0.8333, 0.334], ["H", 0.6667, 0.6667, 0.334], ["H", 0.6667, 0.1667, 0.334], ["H", 0.8333, 0.5, 0.334], ["H", 0.0, 0.8333, 0.334], ["H", 1.0, 0.3333, 0.334], ["Ga", 0.004, 0.5044, 0.9975], ["Ga", 0.1689, 0.8419, 0.0022], ["Ga", 0.0066, 0.0059, 0.9995], ["Ga", 0.1688, 0.3376, 0.9968], ["Ga", 0.3421, 0.6841, 0.9983], ["Ga", 0.3403, 0.1775, 0.9993], ["Ga", 0.5057, 0.5053, 0.0021], ["Ga", 0.6572, 0.8257, 0.0017], ["Ga", 0.4859, 0.9857, 0.0017], ["Ga", 0.6776, 0.3448, 1.0], ["Ga", 0.842, 0.6743, 0.9999], ["Ga", 0.8311, 0.1665, 0.0056], ["N", 0.1684, 0.6724, 0.0132], ["N", 0.336, 0.01, 0.0143], ["N", 0.1709, 0.1755, 0.0135], ["N", 0.3342, 0.5077, 0.0112], ["N", 0.504, 0.8382, 0.017], ["N", 0.5081, 0.3388, 0.0135], ["N", 0.6733, 0.6691, 0.0142], ["N", 0.8311, 0.9972, 0.0111], ["N", 0.6601, 0.1631, 0.0109], ["N", 0.8446, 0.5107, 0.0146], ["N", 0.0035, 0.8413, 0.0145], ["N", 0.9997, 0.3333, 0.0121], ["Ga", 0.1669, 0.6672, 0.0537], ["Ga", 0.3333, 0.0015, 0.0547], ["Ga", 0.1677, 0.1684, 0.0537], ["Ga", 0.3327, 0.5014, 0.0531], ["Ga", 0.4997, 0.8331, 0.056], ["Ga", 0.5007, 0.3334, 0.0542], ["Ga", 0.6682, 0.6665, 0.0547], ["Ga", 0.8335, 0.9979, 0.0543], ["Ga", 0.664, 0.1661, 0.0543], ["Ga", 0.8362, 0.5025, 0.0544], ["Ga", 0.0003, 0.8339, 0.0545], ["Ga", 0.0026, 0.3358, 0.054], ["N", 0.0, 0.5, 0.0675], ["N", 0.1667, 0.8333, 0.0675], ["N", 0.0, 0.0, 0.0675], ["N", 0.1667, 0.3333, 0.0675], ["N", 0.3333, 0.6667, 0.0675], ["N", 0.3333, 0.1667, 0.0675], ["N", 0.5, 0.5, 0.0675], ["N", 0.6667, 0.8333, 0.0675], ["N", 0.5, 0.0, 0.0675], ["N", 0.6667, 0.3333, 0.0675], ["N", 0.8333, 0.6667, 0.0675], ["N", 0.8333, 0.1667, 0.0675], ["Ga", 0.0, 0.5, 0.1084], ["Ga", 0.1667, 0.8333, 0.1084], ["Ga", 0.0, 0.0, 0.1084], ["Ga", 0.1667, 0.3333, 0.1084], ["Ga", 0.3333, 0.6667, 0.1084], ["Ga", 0.3333, 0.1667, 0.1084], ["Ga", 0.5, 0.5, 0.1084], ["Ga", 0.6667, 0.8333, 0.1084], ["Ga", 0.5, 0.0, 0.1084], ["Ga", 0.6667, 0.3333, 0.1084], ["Ga", 0.8333, 0.6667, 0.1084], ["Ga", 0.8333, 0.1667, 0.1084], ["N", 0.1667, 0.6667, 0.1217], ["N", 0.3333, 1.0, 0.1217], ["N", 0.1667, 0.1667, 0.1217], ["N", 0.3333, 0.5, 0.1217], ["N", 0.5, 0.8333, 0.1217], ["N", 0.5, 0.3333, 0.1217], ["N", 0.6667, 0.6667, 0.1217], ["N", 0.8333, 1.0, 0.1217], ["N", 0.6667, 0.1667, 0.1217], ["N", 0.8333, 0.5, 0.1217], ["N", 0.0, 0.8333, 0.1217], ["N", 1.0, 0.3333, 0.1217], ["Ga", 0.1667, 0.6667, 0.1625], ["Ga", 0.3333, 1.0, 0.1625], ["Ga", 0.1667, 0.1667, 0.1625], ["Ga", 0.3333, 0.5, 0.1625], ["Ga", 0.5, 0.8333, 0.1625], ["Ga", 0.5, 0.3333, 0.1625], ["Ga", 0.6667, 0.6667, 0.1625], ["Ga", 0.8333, 1.0, 0.1625], ["Ga", 0.6667, 0.1667, 0.1625], ["Ga", 0.8333, 0.5, 0.1625], ["Ga", 0.0, 0.8333, 0.1625], ["Ga", 1.0, 0.3333, 0.1625], ["N", 0.0, 0.5, 0.1759], ["N", 0.1667, 0.8333, 0.1759], ["N", 0.0, 0.0, 0.1759], ["N", 0.1667, 0.3333, 0.1759], ["N", 0.3333, 0.6667, 0.1759], ["N", 0.3333, 0.1667, 0.1759], ["N", 0.5, 0.5, 0.1759], ["N", 0.6667, 0.8333, 0.1759], ["N", 0.5, 0.0, 0.1759], ["N", 0.6667, 0.3333, 0.1759], ["N", 0.8333, 0.6667, 0.1759], ["N", 0.8333, 0.1667, 0.1759], ["Ga", 0.0, 0.5, 0.2167], ["Ga", 0.1667, 0.8333, 0.2167], ["Ga", 0.0, 0.0, 0.2167], ["Ga", 0.1667, 0.3333, 0.2167], ["Ga", 0.3333, 0.6667, 0.2167], ["Ga", 0.3333, 0.1667, 0.2167], ["Ga", 0.5, 0.5, 0.2167], ["Ga", 0.6667, 0.8333, 0.2167], ["Ga", 0.5, 0.0, 0.2167], ["Ga", 0.6667, 0.3333, 0.2167], ["Ga", 0.8333, 0.6667, 0.2167], ["Ga", 0.8333, 0.1667, 0.2167], ["N", 0.1667, 0.6667, 0.2301], ["N", 0.3333, 1.0, 0.2301], ["N", 0.1667, 0.1667, 0.2301], ["N", 0.3333, 0.5, 0.2301], ["N", 0.5, 0.8333, 0.2301], ["N", 0.5, 0.3333, 0.2301], ["N", 0.6667, 0.6667, 0.2301], ["N", 0.8333, 1.0, 0.2301], ["N", 0.6667, 0.1667, 0.2301], ["N", 0.8333, 0.5, 0.2301], ["N", 0.0, 0.8333, 0.2301], ["N", 1.0, 0.3333, 0.2301], ["H", 0.3333, 1.0, 0.2513], ["H", 0.1667, 0.1667, 0.2513], ["H", 0.3333, 0.5, 0.2513], ["H", 0.5, 0.8333, 0.2513], ["H", 0.6667, 0.6667, 0.2513], ["H", 0.6667, 0.1667, 0.2513], ["H", 0.8333, 0.5, 0.2513], ["H", 0.0, 0.8333, 0.2513], ["H", 1.0, 0.3333, 0.2513], ["O", 0.2224, 0.0549, 0.7225], ["O", 0.9582, 0.5115, 0.8681], ["O", 0.4107, 0.5599, 0.9271], ["Ta", 0.3541, 0.3645, 0.9399], ["O", 0.4382, 0.0971, 0.6704], ["O", 0.6241, 0.1991, 0.7395], ["O", 0.1484, 0.2465, 0.8492], ["O", 0.043, 0.0416, 0.6186], ["O", 0.828, 0.2966, 0.7754], ["O", 0.4894, 0.5095, 0.8517], ["N", 0.3482, 0.5733, 0.8095], ["O", 0.1744, 0.7146, 0.9294], ["Si", 0.3149, 0.1668, 0.7942], ["O", 0.8307, 0.1946, 0.6234], ["O", 0.8742, 0.7205, 0.9631], ["O", 0.6534, 0.055, 0.6653], ["O", 0.2463, 0.7579, 0.718], ["N", 0.2009, 0.0278, 0.9153], ["Si", 0.9395, 0.1238, 0.7401], ["O", 0.0964, 0.9127, 0.8642], ["O", 0.4593, 0.2711, 0.7157], ["Si", 0.834, 0.8216, 0.7263], ["O", 0.7018, 0.8396, 0.6201], ["O", 0.3421, 0.8366, 0.81], ["O", 0.6277, 0.6614, 0.8092], ["O", 0.0497, 0.4425, 0.7431], ["O", 0.485, 0.5601, 0.7636], ["Si", 0.8216, 0.7081, 0.9313], ["Si", 0.5885, 0.6991, 0.6954], ["Si", 0.3133, 0.7147, 0.6924], ["O", 0.4463, 0.7006, 0.7012], ["O", 0.887, 0.7372, 0.707], ["O", 0.376, 0.2981, 0.9058], ["O", 0.1821, 0.3165, 0.6252], ["Si", 0.4884, 0.9941, 0.6567], ["Si", 0.18, 0.0416, 0.9492], ["N", 0.336, 0.1893, 0.9596], ["Si", 0.7763, 0.4919, 0.6339], ["O", 0.7866, 0.5306, 0.6668], ["O", 0.409, 0.9782, 0.9279], ["Si", 0.5006, 0.6523, 0.7909], ["O", 0.1712, 0.0828, 0.7764], ["O", 0.5026, 0.1216, 0.8751], ["Ta", 0.3158, 0.1453, 0.6891], ["O", 0.5842, 0.9624, 0.8386], ["Si", 0.0603, 0.9534, 0.8949], ["O", 0.6018, 0.0639, 0.7868], ["O", 0.3095, 0.0637, 0.819], ["Si", 0.5359, 0.2781, 0.7444], ["O", 0.0564, 0.7315, 0.6713], ["Si", 0.2277, 0.7946, 0.7495], ["O", 0.367, 0.8331, 0.9723], ["O", 0.9682, 0.283, 0.8754], ["Ta", 0.3098, 0.4209, 0.8357], ["Si", 0.4672, 0.9095, 0.7863], ["O", 0.5773, 0.5685, 0.7128], ["Si", 0.0639, 0.4511, 0.8752], ["O", 0.753, 0.7178, 0.7523], ["Si", 0.993, 0.3526, 0.7716], ["O", 0.1881, 0.9027, 0.9635], ["N", 0.785, 0.6092, 0.8465], ["Si", 0.6969, 0.9375, 0.8574], ["O", 0.9332, 0.542, 0.6216], ["O", 0.4387, 0.2107, 0.7719], ["O", 0.6668, 0.3347, 0.624], ["Si", 0.9133, 0.6314, 0.6882], ["O", 0.1499, 0.8529, 0.6236], ["O", 0.5266, 0.5003, 0.9626], ["Si", 0.2874, 0.8535, 0.9451], ["Si", 0.7046, 0.1549, 0.7616], ["O", 0.8868, 0.3105, 0.6743], ["Si", 0.9283, 0.6089, 0.8476], ["O", 0.1854, 0.5062, 0.8505], ["O", 0.1426, 0.4976, 0.9052], ["O", 0.9342, 0.525, 0.7078], ["O", 0.0182, 0.2201, 0.7677], ["O", 0.0387, 0.0272, 0.9621], ["Si", 0.8153, 0.1638, 0.6563], ["O", 0.5409, 0.7415, 0.9706], ["O", 0.9242, 0.1064, 0.6634], ["Ta", 0.2248, 0.8908, 0.8407], ["O", 0.9369, 0.81, 0.9091], ["Si", 0.0649, 0.8537, 0.6506], ["N", 0.1481, 0.0139, 0.6659], ["O", 0.7214, 0.8413, 0.7078], ["N", 0.7051, 0.5904, 0.6174], ["O", 0.0605, 0.4373, 0.7999], ["O", 0.3812, 0.9167, 0.7592], ["Ta", 0.103, 0.1558, 0.65], ["Si", 0.9968, 0.16, 0.8651], ["Ta", 0.0191, 0.4133, 0.7035], ["O", 0.9181, 0.4584, 0.9241], ["O", 0.4741, 0.9852, 0.6235], ["O", 0.8555, 0.051, 0.848], ["O", 0.1925, 0.334, 0.9581], ["Si", 0.0821, 0.5431, 0.9319], ["O", 0.6267, 0.9621, 0.8862], ["Si", 0.6135, 0.5689, 0.7456], ["O", 0.2704, 0.2752, 0.6745], ["Ta", 0.4403, 0.1541, 0.9103], ["O", 0.6209, 0.6824, 0.6633], ["O", 0.3323, 0.3095, 0.8086], ["Ta", 0.1955, 0.6237, 0.8095], ["Si", 0.5067, 0.9782, 0.8677], ["O", 0.1093, 0.8401, 0.7531], ["O", 0.1863, 0.6681, 0.7717], ["O", 0.693, 0.7412, 0.9297], ["Si", 0.1172, 0.9904, 0.7483], ["O", 0.0047, 0.0635, 0.8895], ["N", 0.9616, 0.9797, 0.7386], ["Si", 0.5481, 0.6495, 0.9455], ["O", 0.8965, 0.8036, 0.6465], ["O", 0.747, 0.5454, 0.9228], ["Si", 0.7332, 0.7354, 0.638], ["O", 0.0972, 0.5139, 0.9645], ["O", 0.7744, 0.0764, 0.7448], ["Si", 0.6542, 0.6399, 0.842], ["O", 0.6395, 0.4416, 0.7521], ["N", 0.6138, 0.2699, 0.9234], ["O", 0.7716, 0.3941, 0.9673], ["N", 0.0784, 0.6949, 0.8285], ["O", 0.526, 0.8035, 0.7813], ["O", 0.0018, 0.2307, 0.7137], ["N", 0.3333, 0.8646, 0.8658], ["Si", 0.7593, 0.4124, 0.9339], ["O", 0.3771, 0.8356, 0.6686], ["O", 0.1866, 0.5504, 0.6862], ["O", 0.6773, 0.7825, 0.8574]]}, "structure_after_r2scan": {"lattice_angstrom": [[9.567, 5.524, 0.0], [-9.567, 5.524, 0.0], [0.0, 0.0, 47.938]], "sites_fractional": [["Ga", 0.9827, 0.4976, 0.588], ["Ga", 0.1562, 0.8308, 0.5876], ["Ga", 0.9968, 0.9973, 0.5827], ["Ga", 0.1628, 0.3286, 0.5889], ["Ga", 0.3315, 0.6657, 0.5811], ["Ga", 0.3258, 0.1643, 0.5792], ["Ga", 0.5242, 0.508, 0.5873], ["Ga", 0.6676, 0.834, 0.584], ["Ga", 0.4948, 0.9952, 0.5877], ["Ga", 0.6597, 0.3215, 0.5848], ["Ga", 0.8183, 0.6563, 0.5838], ["Ga", 0.8289, 0.1649, 0.5869], ["N", 0.1606, 0.6628, 0.574], ["N", 0.3268, 0.9961, 0.5729], ["N", 0.1638, 0.1695, 0.57], ["N", 0.339, 0.4983, 0.576], ["N", 0.4977, 0.8325, 0.5719], ["N", 0.4958, 0.3313, 0.5722], ["N", 0.6633, 0.6713, 0.5683], ["N", 0.8324, 0.0029, 0.5715], ["N", 0.6589, 0.1572, 0.5718], ["N", 0.8216, 0.4921, 0.5698], ["N", 0.9899, 0.8245, 0.5716], ["N", 0.9985, 0.3364, 0.5744], ["Ga", 0.1638, 0.6655, 0.5319], ["Ga", 0.3328, 0.9978, 0.5314], ["Ga", 0.1653, 0.1676, 0.5301], ["Ga", 0.3345, 0.498, 0.5324], ["Ga", 0.5013, 0.8345, 0.531], ["Ga", 0.5014, 0.335, 0.5309], ["Ga", 0.6666, 0.6674, 0.5296], ["Ga", 0.833, 0.0009, 0.5312], ["Ga", 0.666, 0.1653, 0.5316], ["Ga", 0.8324, 0.4993, 0.5306], ["Ga", 0.9981, 0.8313, 0.5313], ["Ga", 0.9996, 0.3341, 0.5329], ["N", 0.0, 0.5, 0.5178], ["N", 0.1667, 0.8333, 0.5178], ["N", 0.0, 0.0, 0.5178], ["N", 0.1667, 0.3333, 0.5178], ["N", 0.3333, 0.6667, 0.5178], ["N", 0.3333, 0.1667, 0.5178], ["N", 0.5, 0.5, 0.5178], ["N", 0.6667, 0.8333, 0.5178], ["N", 0.5, 0.0, 0.5178], ["N", 0.6667, 0.3333, 0.5178], ["N", 0.8333, 0.6667, 0.5178], ["N", 0.8333, 0.1667, 0.5178], ["Ga", 0.0, 0.5, 0.4769], ["Ga", 0.1667, 0.8333, 0.4769], ["Ga", 0.0, 0.0, 0.4769], ["Ga", 0.1667, 0.3333, 0.4769], ["Ga", 0.3333, 0.6667, 0.4769], ["Ga", 0.3333, 0.1667, 0.4769], ["Ga", 0.5, 0.5, 0.4769], ["Ga", 0.6667, 0.8333, 0.4769], ["Ga", 0.5, 0.0, 0.4769], ["Ga", 0.6667, 0.3333, 0.4769], ["Ga", 0.8333, 0.6667, 0.4769], ["Ga", 0.8333, 0.1667, 0.4769], ["N", 0.1667, 0.6667, 0.4636], ["N", 0.3333, 1.0, 0.4636], ["N", 0.1667, 0.1667, 0.4636], ["N", 0.3333, 0.5, 0.4636], ["N", 0.5, 0.8333, 0.4636], ["N", 0.5, 0.3333, 0.4636], ["N", 0.6667, 0.6667, 0.4636], ["N", 0.8333, 1.0, 0.4636], ["N", 0.6667, 0.1667, 0.4636], ["N", 0.8333, 0.5, 0.4636], ["N", 0.0, 0.8333, 0.4636], ["N", 1.0, 0.3333, 0.4636], ["Ga", 0.1667, 0.6667, 0.4228], ["Ga", 0.3333, 1.0, 0.4228], ["Ga", 0.1667, 0.1667, 0.4228], ["Ga", 0.3333, 0.5, 0.4228], ["Ga", 0.5, 0.8333, 0.4228], ["Ga", 0.5, 0.3333, 0.4228], ["Ga", 0.6667, 0.6667, 0.4228], ["Ga", 0.8333, 1.0, 0.4228], ["Ga", 0.6667, 0.1667, 0.4228], ["Ga", 0.8333, 0.5, 0.4228], ["Ga", 0.0, 0.8333, 0.4228], ["Ga", 1.0, 0.3333, 0.4228], ["N", 0.0, 0.5, 0.4094], ["N", 0.1667, 0.8333, 0.4094], ["N", 0.0, 0.0, 0.4094], ["N", 0.1667, 0.3333, 0.4094], ["N", 0.3333, 0.6667, 0.4094], ["N", 0.3333, 0.1667, 0.4094], ["N", 0.5, 0.5, 0.4094], ["N", 0.6667, 0.8333, 0.4094], ["N", 0.5, 0.0, 0.4094], ["N", 0.6667, 0.3333, 0.4094], ["N", 0.8333, 0.6667, 0.4094], ["N", 0.8333, 0.1667, 0.4094], ["Ga", 0.0, 0.5, 0.3686], ["Ga", 0.1667, 0.8333, 0.3686], ["Ga", 0.0, 0.0, 0.3686], ["Ga", 0.1667, 0.3333, 0.3686], ["Ga", 0.3333, 0.6667, 0.3686], ["Ga", 0.3333, 0.1667, 0.3686], ["Ga", 0.5, 0.5, 0.3686], ["Ga", 0.6667, 0.8333, 0.3686], ["Ga", 0.5, 0.0, 0.3686], ["Ga", 0.6667, 0.3333, 0.3686], ["Ga", 0.8333, 0.6667, 0.3686], ["Ga", 0.8333, 0.1667, 0.3686], ["N", 0.1667, 0.6667, 0.3552], ["N", 0.3333, 1.0, 0.3552], ["N", 0.1667, 0.1667, 0.3552], ["N", 0.3333, 0.5, 0.3552], ["N", 0.5, 0.8333, 0.3552], ["N", 0.5, 0.3333, 0.3552], ["N", 0.6667, 0.6667, 0.3552], ["N", 0.8333, 1.0, 0.3552], ["N", 0.6667, 0.1667, 0.3552], ["N", 0.8333, 0.5, 0.3552], ["N", 0.0, 0.8333, 0.3552], ["N", 1.0, 0.3333, 0.3552], ["H", 0.3333, 1.0, 0.334], ["H", 0.1667, 0.1667, 0.334], ["H", 0.3333, 0.5, 0.334], ["H", 0.5, 0.8333, 0.334], ["H", 0.6667, 0.6667, 0.334], ["H", 0.6667, 0.1667, 0.334], ["H", 0.8333, 0.5, 0.334], ["H", 0.0, 0.8333, 0.334], ["H", 1.0, 0.3333, 0.334], ["Ga", 0.0073, 0.5033, 0.9976], ["Ga", 0.1704, 0.8396, 0.0018], ["Ga", 0.0086, 0.0046, 0.9989], ["Ga", 0.1722, 0.3373, 0.9963], ["Ga", 0.3483, 0.6838, 0.9979], ["Ga", 0.3405, 0.175, 0.9989], ["Ga", 0.5052, 0.5022, 0.0025], ["Ga", 0.6565, 0.823, 0.0013], ["Ga", 0.4873, 0.9854, 0.0014], ["Ga", 0.6757, 0.3407, 0.9995], ["Ga", 0.8442, 0.6711, 0.0001], ["Ga", 0.8324, 0.1661, 0.0048], ["N", 0.1717, 0.6712, 0.0128], ["N", 0.3365, 0.008, 0.0143], ["N", 0.1714, 0.1741, 0.0132], ["N", 0.3353, 0.5058, 0.0118], ["N", 0.5065, 0.8383, 0.0172], ["N", 0.5078, 0.3361, 0.0138], ["N", 0.6753, 0.6677, 0.014], ["N", 0.8322, 0.9959, 0.0106], ["N", 0.6616, 0.1618, 0.0116], ["N", 0.8442, 0.505, 0.0138], ["N", 0.005, 0.8399, 0.0144], ["N", 0.0025, 0.332, 0.012], ["Ga", 0.1674, 0.6672, 0.0534], ["Ga", 0.3334, 0.0015, 0.0545], ["Ga", 0.1679, 0.1684, 0.0534], ["Ga", 0.3324, 0.501, 0.0531], ["Ga", 0.4997, 0.8332, 0.0559], ["Ga", 0.5006, 0.3327, 0.0542], ["Ga", 0.6685, 0.6666, 0.0544], ["Ga", 0.8335, 0.9979, 0.0539], ["Ga", 0.664, 0.1657, 0.054], ["Ga", 0.8358, 0.5015, 0.0539], ["Ga", 0.0007, 0.834, 0.0543], ["Ga", 0.0029, 0.3354, 0.0537], ["N", 0.0, 0.5, 0.0675], ["N", 0.1667, 0.8333, 0.0675], ["N", 0.0, 0.0, 0.0675], ["N", 0.1667, 0.3333, 0.0675], ["N", 0.3333, 0.6667, 0.0675], ["N", 0.3333, 0.1667, 0.0675], ["N", 0.5, 0.5, 0.0675], ["N", 0.6667, 0.8333, 0.0675], ["N", 0.5, 0.0, 0.0675], ["N", 0.6667, 0.3333, 0.0675], ["N", 0.8333, 0.6667, 0.0675], ["N", 0.8333, 0.1667, 0.0675], ["Ga", 0.0, 0.5, 0.1084], ["Ga", 0.1667, 0.8333, 0.1084], ["Ga", 0.0, 0.0, 0.1084], ["Ga", 0.1667, 0.3333, 0.1084], ["Ga", 0.3333, 0.6667, 0.1084], ["Ga", 0.3333, 0.1667, 0.1084], ["Ga", 0.5, 0.5, 0.1084], ["Ga", 0.6667, 0.8333, 0.1084], ["Ga", 0.5, 0.0, 0.1084], ["Ga", 0.6667, 0.3333, 0.1084], ["Ga", 0.8333, 0.6667, 0.1084], ["Ga", 0.8333, 0.1667, 0.1084], ["N", 0.1667, 0.6667, 0.1217], ["N", 0.3333, 1.0, 0.1217], ["N", 0.1667, 0.1667, 0.1217], ["N", 0.3333, 0.5, 0.1217], ["N", 0.5, 0.8333, 0.1217], ["N", 0.5, 0.3333, 0.1217], ["N", 0.6667, 0.6667, 0.1217], ["N", 0.8333, 1.0, 0.1217], ["N", 0.6667, 0.1667, 0.1217], ["N", 0.8333, 0.5, 0.1217], ["N", 0.0, 0.8333, 0.1217], ["N", 1.0, 0.3333, 0.1217], ["Ga", 0.1667, 0.6667, 0.1625], ["Ga", 0.3333, 1.0, 0.1625], ["Ga", 0.1667, 0.1667, 0.1625], ["Ga", 0.3333, 0.5, 0.1625], ["Ga", 0.5, 0.8333, 0.1625], ["Ga", 0.5, 0.3333, 0.1625], ["Ga", 0.6667, 0.6667, 0.1625], ["Ga", 0.8333, 1.0, 0.1625], ["Ga", 0.6667, 0.1667, 0.1625], ["Ga", 0.8333, 0.5, 0.1625], ["Ga", 0.0, 0.8333, 0.1625], ["Ga", 1.0, 0.3333, 0.1625], ["N", 0.0, 0.5, 0.1759], ["N", 0.1667, 0.8333, 0.1759], ["N", 0.0, 0.0, 0.1759], ["N", 0.1667, 0.3333, 0.1759], ["N", 0.3333, 0.6667, 0.1759], ["N", 0.3333, 0.1667, 0.1759], ["N", 0.5, 0.5, 0.1759], ["N", 0.6667, 0.8333, 0.1759], ["N", 0.5, 0.0, 0.1759], ["N", 0.6667, 0.3333, 0.1759], ["N", 0.8333, 0.6667, 0.1759], ["N", 0.8333, 0.1667, 0.1759], ["Ga", 0.0, 0.5, 0.2167], ["Ga", 0.1667, 0.8333, 0.2167], ["Ga", 0.0, 0.0, 0.2167], ["Ga", 0.1667, 0.3333, 0.2167], ["Ga", 0.3333, 0.6667, 0.2167], ["Ga", 0.3333, 0.1667, 0.2167], ["Ga", 0.5, 0.5, 0.2167], ["Ga", 0.6667, 0.8333, 0.2167], ["Ga", 0.5, 0.0, 0.2167], ["Ga", 0.6667, 0.3333, 0.2167], ["Ga", 0.8333, 0.6667, 0.2167], ["Ga", 0.8333, 0.1667, 0.2167], ["N", 0.1667, 0.6667, 0.2301], ["N", 0.3333, 1.0, 0.2301], ["N", 0.1667, 0.1667, 0.2301], ["N", 0.3333, 0.5, 0.2301], ["N", 0.5, 0.8333, 0.2301], ["N", 0.5, 0.3333, 0.2301], ["N", 0.6667, 0.6667, 0.2301], ["N", 0.8333, 1.0, 0.2301], ["N", 0.6667, 0.1667, 0.2301], ["N", 0.8333, 0.5, 0.2301], ["N", 0.0, 0.8333, 0.2301], ["N", 1.0, 0.3333, 0.2301], ["H", 0.3333, 1.0, 0.2513], ["H", 0.1667, 0.1667, 0.2513], ["H", 0.3333, 0.5, 0.2513], ["H", 0.5, 0.8333, 0.2513], ["H", 0.6667, 0.6667, 0.2513], ["H", 0.6667, 0.1667, 0.2513], ["H", 0.8333, 0.5, 0.2513], ["H", 0.0, 0.8333, 0.2513], ["H", 1.0, 0.3333, 0.2513], ["O", 0.2038, 0.0111, 0.722], ["O", 0.9281, 0.4604, 0.8674], ["O", 0.4318, 0.555, 0.9247], ["Ta", 0.3593, 0.358, 0.9385], ["O", 0.4138, 0.0506, 0.6702], ["O", 0.603, 0.1515, 0.7398], ["O", 0.1268, 0.206, 0.8501], ["O", 0.053, 0.0206, 0.6181], ["O", 0.7987, 0.2414, 0.7776], ["O", 0.469, 0.4698, 0.8517], ["N", 0.3217, 0.523, 0.8091], ["O", 0.1888, 0.7107, 0.9296], ["Si", 0.2976, 0.1243, 0.7939], ["O", 0.7971, 0.1572, 0.6235], ["O", 0.8899, 0.6973, 0.9634], ["O", 0.629, 0.0085, 0.665], ["O", 0.2215, 0.7116, 0.7182], ["N", 0.2015, 0.0068, 0.915], ["Si", 0.9205, 0.083, 0.7399], ["O", 0.0879, 0.8868, 0.8642], ["O", 0.4423, 0.229, 0.7158], ["Si", 0.8111, 0.7814, 0.727], ["O", 0.6807, 0.8145, 0.621], ["O", 0.3209, 0.7854, 0.8106], ["O", 0.6054, 0.6299, 0.8101], ["O", 0.0093, 0.3936, 0.7434], ["O", 0.4672, 0.5059, 0.7647], ["Si", 0.8239, 0.6978, 0.9334], ["Si", 0.5664, 0.6585, 0.6961], ["Si", 0.2886, 0.6684, 0.6927], ["O", 0.4209, 0.6537, 0.7017], ["O", 0.8629, 0.6985, 0.707], ["O", 0.3617, 0.2773, 0.9049], ["O", 0.1575, 0.2923, 0.6258], ["Si", 0.4639, 0.9472, 0.6567], ["Si", 0.1839, 0.0352, 0.9484], ["N", 0.3377, 0.1848, 0.9593], ["Si", 0.7576, 0.4668, 0.6336], ["O", 0.7642, 0.5001, 0.6665], ["O", 0.4203, 0.9792, 0.928], ["Si", 0.4752, 0.6035, 0.7906], ["O", 0.1551, 0.0415, 0.7756], ["O", 0.4981, 0.0931, 0.873], ["Ta", 0.2995, 0.1079, 0.6894], ["O", 0.5695, 0.9214, 0.8391], ["Si", 0.0579, 0.9287, 0.8952], ["O", 0.5753, 0.008, 0.7865], ["O", 0.2934, 0.0177, 0.8177], ["Si", 0.5209, 0.2365, 0.7445], ["O", 0.0333, 0.6981, 0.6714], ["Si", 0.1983, 0.7465, 0.7497], ["O", 0.3751, 0.8377, 0.9724], ["O", 0.9572, 0.2479, 0.8794], ["Ta", 0.2891, 0.3771, 0.8358], ["Si", 0.4381, 0.8564, 0.7854], ["O", 0.558, 0.5276, 0.713], ["Si", 0.0441, 0.4154, 0.8757], ["O", 0.7321, 0.6757, 0.7529], ["Si", 0.9635, 0.3052, 0.7723], ["O", 0.1936, 0.8989, 0.9634], ["N", 0.7624, 0.5676, 0.8462], ["Si", 0.6786, 0.8969, 0.8588], ["O", 0.9139, 0.5102, 0.6222], ["O", 0.4249, 0.1752, 0.7722], ["O", 0.644, 0.3126, 0.6228], ["Si", 0.8914, 0.5952, 0.6883], ["O", 0.1253, 0.8128, 0.624], ["O", 0.5264, 0.4923, 0.9637], ["Si", 0.2955, 0.8542, 0.9446], ["Si", 0.6798, 0.1034, 0.7621], ["O", 0.8567, 0.2653, 0.675], ["Si", 0.9041, 0.5639, 0.8473], ["O", 0.1637, 0.4655, 0.8508], ["O", 0.121, 0.4787, 0.9055], ["O", 0.9114, 0.4861, 0.7069], ["O", 0.9976, 0.1791, 0.7675], ["O", 0.0417, 0.0191, 0.9615], ["Si", 0.7899, 0.1223, 0.6561], ["O", 0.5254, 0.7228, 0.9718], ["O", 0.9033, 0.0687, 0.6611], ["Ta", 0.2075, 0.8512, 0.8409], ["O", 0.937, 0.7852, 0.91], ["Si", 0.0446, 0.8225, 0.6511], ["N", 0.1269, 0.9819, 0.6665], ["O", 0.6963, 0.8005, 0.7091], ["N", 0.6928, 0.5721, 0.6169], ["O", 0.0335, 0.3919, 0.8003], ["O", 0.3497, 0.8715, 0.7597], ["Ta", 0.0893, 0.1286, 0.6503], ["Si", 0.9802, 0.124, 0.8673], ["Ta", 0.992, 0.37, 0.7037], ["O", 0.9126, 0.4859, 0.9243], ["O", 0.4485, 0.9386, 0.6231], ["O", 0.8382, 0.0139, 0.8509], ["O", 0.2039, 0.339, 0.9578], ["Si", 0.075, 0.5425, 0.9314], ["O", 0.6061, 0.9226, 0.8871], ["Si", 0.5965, 0.5247, 0.7456], ["O", 0.2583, 0.2407, 0.6739], ["Ta", 0.4405, 0.1408, 0.9067], ["O", 0.6014, 0.6507, 0.6636], ["O", 0.3119, 0.2624, 0.8096], ["Ta", 0.1702, 0.5772, 0.8099], ["Si", 0.4919, 0.9425, 0.8674], ["O", 0.0809, 0.7937, 0.7523], ["O", 0.1584, 0.6209, 0.7719], ["O", 0.7114, 0.7525, 0.9377], ["Si", 0.097, 0.9477, 0.7478], ["O", 0.9943, 0.0327, 0.8919], ["N", 0.942, 0.9391, 0.7385], ["Si", 0.5535, 0.6423, 0.9466], ["O", 0.8786, 0.78, 0.6464], ["O", 0.7179, 0.537, 0.9244], ["Si", 0.7151, 0.7112, 0.6386], ["O", 0.0846, 0.5033, 0.9636], ["O", 0.7547, 0.0325, 0.7445], ["Si", 0.6331, 0.6016, 0.8424], ["O", 0.6296, 0.4006, 0.7507], ["N", 0.6137, 0.2701, 0.9176], ["O", 0.7459, 0.3668, 0.9651], ["N", 0.0583, 0.6527, 0.8297], ["O", 0.4909, 0.7471, 0.7783], ["O", 0.9832, 0.1897, 0.7131], ["N", 0.3183, 0.8328, 0.8664], ["Si", 0.7465, 0.4094, 0.9326], ["O", 0.3537, 0.7886, 0.6686], ["O", 0.1611, 0.5054, 0.686], ["O", 0.6601, 0.7424, 0.8593]]}, "definitions": "The barrier for holes is the channel's valence edge less the insulator's, and that for electrons is the insulator's conduction edge less the channel's. By our own rule, the glass's valence edge passes over one filled level for every 20 anions, which in oxides usually puts it 0.2 to 0.7 eV under the highest, and with nitrogen can put it further. Its conduction edge passes over up to as many empty levels that are spread over fewer than ten atoms.", "run_times": ["r²SCAN and HSE06 on the channel's crystal (4 atoms): 11 s on 16 vCPUs (Intel Xeon).", "melt, quench and vibrations of the glass with PET-MAD, 6 runs (120 atoms): 2,368 to 2,620 s each on 4 vCPUs (AMD EPYC).", "r²SCAN relaxation of the glass in the DFT code, 6 runs (120 atoms): 159 to 442 s each on 16 vCPUs (AMD EPYC, Intel Xeon).", "levels of the glass in the DFT code, once with HSE06 and twice with dielectric-dependent PBE0, 6 runs (120 atoms): 275 to 693 s each on 16 vCPUs (AMD EPYC, Intel Xeon).", "melt and quench of the insulator on the channel with PET-MAD, 10 runs (296 atoms): 1,007 to 1,860 s each on 16 vCPUs (AMD EPYC, Intel Xeon).", "r²SCAN relaxation of the stack in the DFT code, 10 runs (386 atoms): 314 to 884 s each on 16 vCPUs (AMD EPYC, Intel Xeon)."]}